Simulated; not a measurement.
{"material": "rock-salt MgO with 1 Be for Mg in 16 formula units, as a (111) film at 0% biaxial strain", "wanted": "its permittivity, soft modes and gap, as a capacitor's dielectric", "series": ["rock-salt MgO with 1 Be for Mg in 16 formula units, as a (hkl) film at 0% biaxial strain: the film's plane changes", "rock-salt MgO with 1 Be for Mg in 16 formula units, as a (111) film under biaxial strain: the strain changes", "rock-salt MgO with n times 1 Be for Mg, with its cations in a quasi-random order, as a (111) film at 0% biaxial strain: the share changes"], "method": "Plane-wave PAW DFT in VASP 6.6.1 (a patched build, r10), at 0 K and without spin, in a neutral periodic cell, Mg₁₅BeO₁₆. It has a cutoff of 600 eV, mostly the GW potentials, a correction for Pulay stress, and 16 k-points, moved a quarter of a step off Γ. The learned potential PET-MAD searched for distortions from 33 shaken starts, and PBEsol relaxed its lowest 2 minima and went on from the lowest. Each functional relaxed the atoms and the lattice itself, and went on downhill wherever a vibration at Γ was unstable, alone or with a strain, whose stiffness was taken from the learned potential. So only distortions with this cell's period were tried. The film is a bulk cell with no surfaces, which can stretch and shear out of its plane. Its strain is counted from the stress-free cell's lattice in the same functional, with the shear that its dopants' order gives it, and is positive in tension. Force constants are by central differences: along all 93 directions in PBEsol, and along the soft and polar ones (8 in r²SCAN+rVV10 and 4 in the LDA) in the others, with PBEsol's between the rest. Optical permittivities and Born charges are by perturbation theory, which VASP doesn't have for meta-GGAs. So each permittivity that is labelled r²SCAN+rVV10 has that functional's structure and forces, but PBEsol's optical part and Born charges on that structure. For fields of 1 MV/cm, the atoms are relaxed at fixed strain under the field's forces on their zero-field Born charges, with the symmetry that the field leaves. Gaps are on a finer mesh through Γ. A hybrid's is for the r²SCAN+rVV10 structure, as PBEsol's gap there plus the hybrid's change from it on a coarse mesh. The dielectric-dependent hybrid is PBE0 with its share of exact exchange set to 1 over PBEsol's mean optical permittivity there.", "definitions": "Permittivities are relative and at fixed strain, for one domain with classical ions at 0 K, and have no part from moving walls, hopping defects or carriers. a, b and c are the conventional axes of the ideal rock-salt structure, as this cell deforms them. Where it shears them, values along a, b and c are along the three perpendicular directions that lie nearest to them. A mean is a third of the trace. A numerical range is for every force constant being 0.1 eV/Å² stiffer or softer, and a permittivity is given as over a value where a direction that carries a dipole is too flat to resolve. The permittivity between two fields is the change in electric displacement over the change in field, each applied to the relaxed cell. An axis's soft mode is the lowest transverse vibration that gives at least a tenth of the ions' permittivity along it, or else the one that gives most. Where several give about a tenth, a slight change in the forces can change which that is. Even with no strain, a film's plane can split equal vibrations, and so their share. A negative frequency is an imaginary one. A polar distortion is one that allows a polarisation which the ions on their ideal sites wouldn't, and may be only a dopant's off-centring. Shifts are from the nearest ideal sites, less the anions' mean shift. Their polarisation has no part from the electrons, and includes that of the atoms that move around a dopant or vacancy, which isn't ferroelectricity. Space groups hold within 0.012 Å, and coordinations are Hoppe's effective ones. A cell's framework is the bonds of the cations on Mg's sites, up to 1.3 times each one's mean length. The cell counts as its phase while it keeps most of the ideal framework's bonds, gains few others, and keeps roughly its shape, so it may be tilted, distorted, or rebuilt around a dopant.", "known_errors": ["Against measurements, where the first method is judged by marks that were set beforehand. In these checks alone, a cell with any polar distortion counts as having a 1/ε of 0, since none of the measured crystals is ferroelectric.", "1/ε of rock-salt oxides at room temperature, in r²SCAN+rVV10, PBEsol and the LDA: 4 values are off by a mean 20%, 32% and 29%, or with signs −18%, −32% and −27% (mark 20%). That passes.", "1/ε between undoped oxides or their axes, in r²SCAN+rVV10, PBEsol and the LDA: 20 changes are off by 23%, 24% and 26% of their mean size (mark 50%); the sign is right in 20, 20 and 20 of 20 (mark 80%). That passes. Scored again afterwards, with each polar cell's own permittivity: 20 changes are off by 24%, 26% and 26% of their mean size; the sign is right in 20, 19 and 20 of 20.", "1/ε with doping or alloying, in rutile, perovskites and MgO, where Al in rutile has only a sign, in r²SCAN+rVV10, PBEsol and the LDA: 7 changes are off by 132%, 122% and 136% of their mean size (mark 50%); the sign is right in 8, 5 and 7 of 10 (mark 80%). That misses. Scored again afterwards, with each polar cell's own permittivity: 7 changes are off by 62%, 72% and 63% of their mean size; the sign is right in 8, 6 and 7 of 10.", "Anatase's soft mode under strain, with no measurement on strained rutile, in r²SCAN+rVV10, PBEsol and the LDA: 3 changes are off by 113%, 121% and 62% of their mean size (mark 50%); the sign is right in 3, 3 and 3 of 3 (mark 100%). That misses.", "The permittivity in a field has no check against measurements for such oxides.", "Undoped oxides' soft modes at room temperature, in r²SCAN+rVV10, PBEsol and the LDA: 11 values are off by a mean 17%, 27% and 15%, or with signs −14%, −27% and −9% (mark 15%). That misses.", "Lattice constants from rutile to RuO₂, IrO₂ and SnO₂, in r²SCAN+rVV10, PBEsol and the LDA: 6 changes are off by 10%, 17% and 16% of their mean size (mark 20%); the sign is right in 6, 6 and 6 of 6 (mark 100%). That passes.", "Undoped oxides' lattice constants at room temperature, in r²SCAN+rVV10, PBEsol and the LDA: 12 values are off by a mean 0.2%, 0.3% and 1.2%, or with signs −0.2%, −0.3% and −1.2% (mark 0.5%). That passes.", "Undoped oxides' optical permittivity, which for the first method is PBEsol's on its structure, in r²SCAN+rVV10, PBEsol and the LDA: 7 values are off by a mean 15%, 16% and 15%, or with signs 15%, 16% and 15% (mark 10%). That misses.", "Undoped oxides' gaps, mostly optical ones, in HSE06, the dielectric-dependent hybrid, r²SCAN+rVV10, PBEsol and the LDA: 18 values are off by a mean 8%, 6%, 29%, 42% and 40%, or with signs −2.6%, 3.0%, −29%, −42% and −40% (mark 10%); 11 changes are off by 38%, 20%, 38%, 48% and 43% of their mean size (mark 50%); the sign is right in 10, 11, 10, 9 and 10 of 11 (mark 80%). That passes.", "Measured films of about Mg₁₃Be₃O₁₆ have a permittivity of 18 (Lee and others), nearly twice MgO's, which this method misses: r²SCAN+rVV10 gives about 9.6, against MgO's 9.5.", "A finer k-mesh moved a soft mode's force constant by up to 0.1 eV/Å² in rutile, anatase and SrTiO₃, which is about 3% of a permittivity of 100, and 30% of one of 1,000. Equivalent axes can differ by as much. Four cases were repeated whole on finer meshes, which moved their gaps by under 1%.", "In the first 63 repeats in Quantum ESPRESSO, with other potentials, PBEsol's 1/ε differed by a median 3%. Soft crystals differed more: KTaO₃'s permittivity was about 330 here and 2,500 there, and BaO's 109 and 75.", "A doped cell is one arrangement, and not an average over them. So the arrangement, and the cell's shape, can decide the sign of a change, and of a trend with the share.", "The learned potential slightly favours polar forms. Of the first 135 cells that were searched again from another seed, two ended lower, by 1 and 4 meV per formula unit. "], "static_permittivity_normal_to_the_film": {"PBEsol": 10.3, "LDA": 9.78}, "static_permittivity_along_a_b_c": {"PBEsol": [10.5, 10.5, 10.5], "LDA": [9.96, 9.96, 9.96]}, "mean_static_permittivity": {"PBEsol": 10.5, "LDA": 9.96}, "principal_static_permittivities": {"PBEsol": [10.2, 10.2, 11.0], "LDA": [9.68, 9.69, 10.5]}, "optical_permittivity_along_a_b_c": {"PBEsol": [3.2, 3.2, 3.2], "LDA": [3.13, 3.13, 3.13]}, "normal to the film": {"static_permittivity's_numerical_range": {"PBEsol": [10.2, 10.4], "LDA": [9.72, 9.84]}, "permittivity_between_fields_of_±1_MV_per_cm": {"PBEsol": 10.3, "LDA": 9.77}, "polarisation_gained_in_each_field_uC_per_cm2": {"PBEsol": [0.82, 0.83], "LDA": [0.78, 0.78]}, "energy_stored_in_each_field_J_per_cm3": {"PBEsol": [0.41, 0.41], "LDA": [0.39, 0.39]}}, "soft_mode_along_a_b_c_per_cm": {"PBEsol": [374, 374, 374], "LDA": [392, 392, 392]}, "its_share_of_the_ions'_permittivity": {"PBEsol": [0.13, 0.13, 0.13], "LDA": [0.13, 0.12, 0.13]}, "the_cell's_lowest_and_highest_optical_vibration_per_cm": {"PBEsol": [193, 686]}, "gap_eV": {"PBEsol": 4.53, "LDA": 4.93, "HSE06": 6.52, "dielectric-dependent hybrid": 7.93}, "dielectric-dependent_hybrid's_share_of_exact_exchange": 0.315, "space_group": {"r²SCAN+rVV10": "R3m, with a polar distortion", "PBEsol": "R3m, with a polar distortion", "LDA": "R3m, with a polar distortion"}, "a_b_c_A": {"PBEsol": [4.197, 4.197, 4.197], "LDA": [4.146, 4.146, 4.146]}, "angles_deg": {"PBEsol": [90.2, 89.8, 90.2], "LDA": [90.2, 89.8, 90.2]}, "volume_per_formula_unit_A3": {"PBEsol": 18.48, "LDA": 17.82}, "mean_polar_shift_of_Mg_along_a_b_c_A": {"PBEsol": [0.017, -0.017, 0.017], "LDA": [0.016, -0.016, 0.016]}, "polarisation_of_the_ions'_shifts_by_formal_charges_uC_per_cm2": {"PBEsol": 11.0, "LDA": 10.5}, "as_a_film": {"normal_along_a_b_c": [0.58, 0.58, 0.58], "mean_stress_in_the_plane_GPa": {"PBEsol": 0.0, "LDA": 0.0}, "energy_over_the_stress-free_cell_meV_per_formula_unit": {"PBEsol": 0.0, "LDA": 0.0}}, "changes": {"from": "rock-salt MgO with 1 Be for Mg in 16 formula units, stress-free", "1000 over the mean static permittivity": {"PBEsol": -0.1, "LDA": 0.0, "methods_agree_on_the_sign": "too close to tell"}, "the gap, in eV": {"PBEsol": 0.0, "LDA": 0.0, "HSE06": 0.0, "dielectric-dependent hybrid": 0.0, "methods_agree_on_the_sign": "too close to tell"}}, "second_code": {"method": "PBEsol in Quantum ESPRESSO 7.5, with PseudoDojo's norm-conserving potentials at 100 Ry, on VASP's PBEsol structure and k-points. It has its own optical permittivity, Born charges and forces, with the ions free only along VASP's responses to fields. A negative inverse means that this structure is unstable there.", "1000_over_each_principal_static_permittivity": {"VASP": [91.1, 97.7, 97.8], "Quantum ESPRESSO": [89.2, 95.4, 95.4]}, "mean_optical_permittivity": {"VASP": 3.2, "Quantum ESPRESSO": 3.25}, "its_pressure_less_VASP's_GPa": 0.3}, "run_times": ["a search with the learned potential PET-MAD, 2 runs (32 atoms): 52 to 54 s each on 16 vCPUs (Intel Xeon).", "PBEsol permittivity and Born charges by perturbation theory in Quantum ESPRESSO (32 atoms): 964 s on 32 vCPUs (Intel Xeon).", "PBEsol forces on displaced atoms in Quantum ESPRESSO, 3 runs (32 atoms): 235 to 351 s each on 32 vCPUs (AMD EPYC)."]}